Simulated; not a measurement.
{"formula": "CdZn2S3", "space_group": "Cc", "property": "point defect", "of": {"defect": "Cd vacancy"}, "method": {"name": "HSE06 supercell at one k-point, with the atoms held where r²SCAN left them after a search in PBEsol, and corrected for its size", "program": "VASP 6.6.1, with our DFT code for the band gap and the permittivities, and pydefect 0.10.1 for the correction", "known_error": "This sort of defect wasn't checked systematically, but donors' levels deeper than 0.1 eV were 0.3 eV from measured ones on average, and anion vacancies' 0.5 eV; it binds localised holes less deeply than our study in r²SCAN, by up to 2 eV in the widest gaps."}, "notes": ["Charges from +4 to −2 were calculated, in a supercell of 48 atoms whose images lie 10.3 Å apart. There, at one mean-value k-point, away from Γ, VASP relaxed 38 defect structures with PBEsol, and then, with r²SCAN, the best at each charge that the defect held. A relaxation stops, often at its first step in the second functional, once it is predicted to gain under 4 meV more in the first or 8 meV in the second, and that gain is counted. One that runs out of steps may have up to 50 meV left. The size correction (after Kumagai and Oba) uses a static permittivity of 8.8 to 8.9 by axis.", "VASP then ran HSE06 on six of the defect's structures and on the perfect cell, with the atoms held. Those are the states that were stable in r²SCAN or might become so, and the hybrid hasn't tested any other charge. The valence-band top is the perfect cell's highest level, moved by r²SCAN's step from its k-point to the true top, and the gap of 2.8 eV is HSE06's by our DFT code.", "At a charge of 0 or above, the vacancy's holes can bond the anions around it in many ways. So further starting structures brought those anions together, or moved one towards the empty site. The most promising new structures, if any, were also relaxed in r²SCAN, and count where it finds them clearly lower. A still lower one isn't ruled out.", "Only the nearest neighbours are listed, so longer bonds may be left out.", "The remaining notes are on the crystal's structure and ground state.", "The gap in r²SCAN is typically 20 to 30% too narrow, by our tests."], "caution": "Some of these results are doubtful; see the notes after them.", "values": {"host_band_gap_eV": 2.82, "stable_charges": null, "transition_levels": [{"charges": "+4/+2", "above_valence_band_eV": null, "below_conduction_band_eV": null}, {"charges": "+2/0", "above_valence_band_eV": 0.57, "below_conduction_band_eV": 2.25}, {"charges": "0/-2", "above_valence_band_eV": 1.03, "below_conduction_band_eV": 1.79}]}, "structure": {"cell": {"a": 6.787, "b": 11.804, "c": 6.76, "beta": 109.08}, "sites": [["Cd", "4a", 0, 0.0869, 0], ["Zn", "4a", 0.0004, 0.417, 0.0028], ["Zn", "4a", 0.0017, 0.2547, 0.5038], ["S", "4a", 0.1053, 0.4185, 0.3696], ["S", "4a", 0.1357, 0.2625, 0.8717], ["S", "4a", 0.1386, 0.0947, 0.3946]], "relaxed_in": "r²SCAN", "starting_structure": "a calculated one from the Alexandria database"}, "ground_state": {"method": "r²SCAN", "program": "our DFT code", "energy_above_hull_meV_per_atom": 10, "magnetic_order": "none"}, "notes_on_the_results": {"notes": ["As the Fermi level rises through the gap, the defect's charge seems to go from +4 to +2, then 0, then −2. (+4/+2) isn't settled: at a charge of +3, no state was found that holds its electron, but with a calculated band mass of 0.19 free-electron masses that would be bound too tightly for a hydrogen-like model. Whatever that state's energy, the charges +4 and +2 cross 0.04 eV above the valence-band top and 2.78 eV below the conduction-band bottom. The charge of +2 may not be stable at all, since the state at a charge of +3 may lie lower. (+2/0) lies 0.57 eV above the valence-band top and 2.25 eV below the conduction-band bottom. It takes more than one electron at once (negative U), and there the charge +1 lies 0.83 eV higher. (0/−2) lies 1.03 eV above the valence-band top and 1.79 eV below the conduction-band bottom. It takes more than one electron at once, but there the charge −1 lies 0.08 eV higher, so near that a negative U isn't shown.", "Counting from the valence-band top, the study from r²SCAN's energies, in the same gap, has (+2/0) at 0.54 eV; (0/−1) unsettled at 0.59 eV; (−1/−2) at 1.26 eV. That study's energy at a charge of −1 isn't plain r²SCAN's, whose self-interaction tends to spread a carrier. The trapped hole's energy is taken from its orbital, as calculated in the same structure without that carrier.", "At a charge of −2, its 4 nearest S (at first 2.53 Å away) move about 0.15 Å inwards. At a charge of 0, one S atom nearby moves 1.1 Å towards the site, and then has 1 S at 2.12 Å and 2 Zn at 2.40 to 2.43 Å, while one other S atom moves 0.8 Å towards the site. At a charge of +2, one S atom nearby moves 3.1 Å, into the empty site, and then has 2 S at 2.16 to 2.22 Å. At a charge of +4, one S atom nearby moves 2.2 Å, into the empty site, and then has 2 S at 1.97 to 2.12 Å, while one other S atom moves 2.2 Å towards the site, and 4 atoms have between them formed 3 S–S bonds of 1.97 to 2.12 Å.", "With self-interaction taken out, the study in r²SCAN traps a hole 1.26 eV from the valence-band top, at a charge of −1. Methods can differ by half an eV or more on such a carrier, even on one structure.", "HSE06 often makes so wide a gap too narrow, by a few tenths of an eV or, in the widest, by over 2 eV, so levels may lie further from one edge or both than is given, and one just inside the true gap may be missed."]}, "run_times": {"this_property": ["Our DFT code, r²SCAN single point (12 atoms, 36 k-points): 7 s on 4 vCPUs (AMD EPYC 9R45).", "Our DFT code, HSE06 single point (12 atoms, 36 k-points): 59 s on 16 vCPUs (AMD EPYC).", "Our DFT code, r²SCAN single point with band energies (12 atoms, 80 k-points, bands at 4 k-points): 21 s on 4 vCPUs (AMD EPYC).", "Our DFT code, r²SCAN DFPT Γ-point phonons, permittivity and Born charges with their ground state (12 atoms, 4×4×4 k-mesh, further k-points of its own for the field's response): 87 s on 16 vCPUs (AMD EPYC).", "pydefect, finite-size charge corrections, 45 runs: 2 to 4 s each on 4 vCPUs, summing to 1.8 min.", "Its runs, timed or not, include those on the perfect crystal, and the semilocal search for the defect's structures."]}}